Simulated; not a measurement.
{"formula": "GeAsS", "space_group": "Pnna", "property": "point defect", "of": {"defect": "N on S's site"}, "method": {"name": "r²SCAN+rVV10 supercell at one k-point, searched from several starting structures in PBEsol, corrected for its size, and set against HSE06's band edges", "program": "VASP 6.6.1, with our DFT code for the band edges and the permittivity, and pydefect 0.10.1 for the correction", "known_error": "Twenty-four acceptors' levels were 0.26 eV from measured ones on average, and mostly too deep; formation energies were 0.5 eV off for Schottky and Frenkel pairs, nearly all in halides, and a like calculation of neutral oxygen vacancies was 0.8 eV off."}, "notes": ["Charges from +1 to −1 were calculated, in a supercell of 48 atoms whose images lie 10.0 Å apart. There, at one mean-value k-point, away from Γ, VASP relaxed seven defect structures with PBEsol, and then, with r²SCAN+rVV10, the best at each charge that the defect held. A relaxation stops, often at its first step in the second functional, once it is predicted to gain under 4 meV more in the first or 8 meV in the second, and that gain is counted. One that runs out of steps may have up to 50 meV left. The size correction (after Kumagai and Oba) uses a static permittivity of 6.8 to 12.2 by axis.", "N₂ is taken as no richer than at 1000 K and 1 bar, and all else is at 0 K.", "The remaining notes are on the crystal's structure and ground state.", "The gap in r²SCAN+rVV10 is typically 20 to 30% too narrow, by our tests."], "caution": "Some of these results are doubtful; see the notes after them.", "structure": {"cell": {"a": 4.981, "b": 10.004, "c": 11.635}, "sites": [["Ge", "4c", 0.25, 0, 0.2373], ["Ge", "4d", 0.6909, 0.25, 0.25], ["As", "8e", 0.0814, 0.5897, 0.8751], ["S", "8e", 0.0743, 0.651, 0.3811]], "relaxed_in": "r²SCAN+rVV10", "starting_structure": "a guess, made by putting other elements into another crystal's structure, and relaxing or resizing it with learned potentials"}, "values": {"host_band_gap_eV": 2.59, "stable_charges": [0, -1], "transition_levels": [{"charges": "0/-1", "above_valence_band_eV": 0.89, "below_conduction_band_eV": 1.7}], "formation_energy_with_fermi_level_at_valence_band_top_eV": {"0": 2.97, "-1": 3.86}, "formation_energy_with_fermi_level_in_mid_gap_eV": 2.57, "growth_for_these_energies": {"favours_the_defect": "most", "chemical_potentials_from_elements_at_0_K_eV": {"N": -1.03, "S": -0.65}, "in_equilibrium_with": ["N₂ gas at 1000 K and 1 bar", "solid GeAs from the Materials Project"]}, "unpaired_electrons": {"0": 1, "-1": 0}, "capture_of_a_carrier": {"charge_before": 0, "captures": "electron", "zero_phonon_line_eV": 1.7, "relaxation_energy_eV": 0.32, "mean_phonon_energy_meV": 34, "huang_rhys_factor": 9.4, "classical_barrier_to_nonradiative_capture_eV": 1.45, "emission_peak_if_radiative_eV": 1.37, "emission_width_at_300_K_eV": 0.33}}, "ground_state": {"method": "r²SCAN+rVV10", "program": "our DFT code", "energy_above_hull_meV_per_atom": 0, "magnetic_order": "none"}, "notes_on_the_results": {"notes": ["Aligned by the mean electrostatic potential, HSE06's valence-band top lies 0.24 eV below r²SCAN+rVV10's, and its conduction-band bottom 0.24 eV above r²SCAN+rVV10's, whose gap is 2.11 eV with the supercell's settings. Unless it is said below, a deep level stays put while those edges move, so its depth changes by that edge's shift.", "At a charge of −1, it has 2 Ge at 1.81 Å, where S had 2 Ge at 2.24 Å, and lies 0.4 Å off the site. At a charge of 0, with one unpaired electron and 67% of the atoms' spin on one N, it has 2 Ge at 1.84 to 1.87 Å, where S had 2 Ge at 2.24 Å, and lies 0.6 Å off the site.", "At a charge of 0 the defect can capture an electron from the conduction-band bottom, which frees 1.70 eV. The atoms then move, by 2.5 amu^½ Å in mass-weighted distance, and give 0.32 eV to phonons, so the emission peaks at 1.37 eV. Of that relaxation, 0.06 eV is the correction for the cell's size, mostly for the ions' polarisation beyond it. The motion and its forces are only those within the cell. By the forces that set off that motion, the phonons' mean energy is 34 meV, and so the Huang–Rhys factor is 9.4. That makes the band 0.25 eV wide at half its height in the cold, and 0.33 eV at 300 K. The two states' parabolas cross 1.5 eV up, which is the classical barrier to capture without light. Any error in HSE06's gap passes into these energies. Stiff modes rule the phonons' mean energy, so the Huang–Rhys factor is a lower bound. In our tests in GaN, this method's emission peaks were 0.15 to 0.9 eV too low.", "These numbers aren't settled, and are only for information. With the Fermi level at the valence-band top, the formation energy came out at 3.54 eV at a charge of +1.", "Only the nearest neighbours are listed, so longer bonds may be left out. HSE06 often makes so wide a gap too narrow, by a few tenths of an eV or, in the widest, by over 2 eV, so levels may lie further from one edge or both than is given, and one just inside the true gap may be missed. The edges' error also passes into the formation energies of charged states, and of those with a shallow or localised carrier."]}, "run_times": {"this_property": ["Our DFT code, r²SCAN single point (24 atoms, 16 k-points): 14 s on 4 vCPUs (AMD EPYC).", "Our DFT code, r²SCAN single point (24 atoms, 72 k-points): 11 s on 16 vCPUs (AMD EPYC).", "Our DFT code, r²SCAN single point with band energies, 3 runs (24 atoms, 16 k-points): from 9 s (bands at 20 k-points) to 19 s (bands at 53 k-points) on 16 vCPUs (AMD EPYC), summing to 42 s.", "Our DFT code, r²SCAN single point with band energies, 2 runs (24 atoms): 21 s (16 k-points, bands at 10 k-points) and 26 s (32 k-points, bands at 4 k-points) on 4 vCPUs (AMD EPYC).", "Our DFT code, HSE06 single point with band energies (24 atoms, 20 k-points, bands at 5 k-points): 3.6 min on 32 vCPUs (AMD EPYC).", "Our DFT code, r²SCAN DFPT Γ-point phonons, permittivity and Born charges with their ground state (24 atoms, 36 k-points, further k-points of its own for the field's response): 3.0 min on 16 vCPUs (AMD EPYC).", "pydefect, finite-size charge corrections, 8 runs: 2 to 3 s each on 4 vCPUs (AMD EPYC), summing to 18 s.", "Its runs, timed or not, include those on the perfect crystal, and any on an element, but not those behind its hull of competing phases."]}}